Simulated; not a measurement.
{"formula": "AgGaSe2", "space_group": "I-42d", "property": "the gap and the moments in a hybrid functional", "method": {"name": "a hybrid functional, starting from the crystal as relaxed in r²SCAN", "program": "dft", "settings": {"hybrid": "r2SCAN0"}, "run_in": "r²SCAN0", "as_run": ["The DFT code calculated the crystal as relaxed in r²SCAN, with no atom moved, in r²SCAN0, which has 25% exact exchange at every range, with the rest of exchange and correlation from r²SCAN."], "in_general": "Bands and any moments are made self-consistent in the hybrid from the ground state's magnetic order, with atoms held and without spin–orbit coupling. The less a crystal screens, the more exact exchange it needs. In our tests against 125 nonmagnetic solids' measured gaps, HSE06 was mostly nearer where PBE0 gave under 5 eV, which averaged 0.5 too wide. PBE0 was nearer above. Beyond 6.5 eV both fell short. The DFT code gives the levels and the moments, and our own scripts find the band edges among them."}, "notes": ["The DFT code calculated the crystal as relaxed in r²SCAN, with no atom moved, in r²SCAN0, which has 25% exact exchange at every range, with the rest of exchange and correlation from r²SCAN."], "structure": {"cell": {"a": 6.016, "c": 10.995}, "sites": [["Ag", "4a", 0, 0, 0], ["Ga", "4b", 0, 0, 0.5], ["Se", "8d", 0.2823, 0.25, 0.125]], "relaxed_in": "r²SCAN", "starting_structure": "a measured one from the Crystallography Open Database"}, "values": {"band_gap_by_r²SCAN0_in_eV": 2.31}, "notes_on_the_results": {"notes": ["Band gap (r²SCAN0): 2.31 eV, direct, at Γ. r²SCAN's own gap is 0.84 eV, and direct."]}, "run_times": {"this_calculation": ["r²SCAN0 single point (8 atoms, 75 k-points): 52 s on 16 vCPUs (Intel Xeon).", "r²SCAN0 single point with band energies (8 atoms, 75 k-points, bands at 3 k-points): 37 s on 16 vCPUs (AMD EPYC).", "Together these used 24 vCPU-minutes."]}}